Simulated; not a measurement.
{"formula": "AlAsO4", "space_group": "I4_1md", "property": "effective masses", "method": {"name": "r²SCAN without spin–orbit coupling or phonons, as the bare bands' conductivity masses, averaged over each edge's carriers at 300 K", "program": "The DFT code and BoltzTraP2 26.3.1"}, "notes": ["A carrier's mass is the harmonic mean over directions.", "The distance to the next band is the least at one k-point, among the states within 0.1 eV of the edge.", "The remaining notes are on the crystal's structure and ground state.", "The gap in r²SCAN is typically 20 to 30% too narrow, by our tests."], "caution": "Some of these results are doubtful; see the notes after them.", "structure": {"cell": {"a": 6.166, "c": 5.658}, "sites": [["Al", "4a", 0, 0, 0], ["As", "4a", 0, 0, 0.4805], ["O", "8b", 0, 0.1906, 0.7352], ["O", "8b", 0, 0.1954, 0.2514]], "relaxed_in": "r²SCAN", "starting_structure": "a calculated one from the Open Quantum Materials Database"}, "values": {"electron_mass_mₑ": 0.35, "electron_masses_by_direction_mₑ": {"in the ab plane": 0.37, "along c": 0.33}, "electron_density_of_states_mass_mₑ": 0.35, "effective_density_of_conduction_states_at_300_K_per_cm3": 5.1e+18, "conduction_bottom_at": "Γ", "distance_to_the_next_conduction_band_eV": 2.83, "hole_mass_mₑ": 1.4, "hole_masses_by_direction_mₑ": {"in the ab plane": 1.3, "along c": 2.0}, "hole_density_of_states_mass_mₑ": 1.4, "effective_density_of_valence_states_at_300_K_per_cm3": 4.3e+19, "valence_top_at": "Γ", "distance_to_the_next_valence_band_eV": 0.57}, "ground_state": {"method": "r²SCAN", "program": "dft", "energy_above_hull_meV_per_atom": 22, "magnetic_order": "none"}, "notes_on_the_results": {"notes": ["The gap of these bands, 1.67 eV, is well under HSE06's with spin–orbit coupling, 2.91, so their edges may be other states than the real ones, or have other shapes.", "The remaining notes are on the crystal's structure and ground state.", "The crystal lies 22 meV per atom above another structure of this formula, a measured one (COD 9008401) in space group P3_221."], "on_the_method": {"known_error": "These bands' gap is far from HSE06's, which our tests don't cover, and a light band's mass can then be off by a factor of two or more."}}, "run_times": {"this_property": ["r²SCAN single point with band energies, 4 runs (12 atoms, 5×5×5 k-mesh): from 11 s (bands at 24 k-points) to 22 s (bands at 44 k-points) on 4 vCPUs (Intel Xeon), summing to 66 s.", "r²SCAN single point with band energies, 2 runs (12 atoms, 5×5×5 k-mesh, bands at 320 k-points): 6 to 19 s each on 16 vCPUs.", "BoltzTraP2, band interpolation and Boltzmann transport (12 atoms, 2 bands, 173 irreducible k-points): 16 s on 4 vCPUs (AMD EPYC).", "Together these used 12 vCPU-minutes."]}}